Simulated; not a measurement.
{"formula": "Y2Cu4InGe3", "space_group": "P-4m2", "property": "Bader charges", "method": {"name": "r²SCAN, with Bader's analysis of the density", "program": "our DFT code", "known_error": "In our tests on over 100 crystals, our DFT code's and VASP's mean charges of an element differed by 0.01 e in the median, and by about 0.3 e at most, in perchlorates, where our DFT code's match a calculation with all the electrons."}, "notes": ["Sites are numbered by element in the order of the structure's list, and are given only where an element's atoms differ by 0.05 e or more.", "A Bader charge is not an oxidation state: in a salt it's usually smaller, and in an alloy it also counts how the atoms share the space.", "Our own script averages the atoms' charges, and gives any maximum of the density on a bond between two like atoms of a non-metal or metalloid to those atoms.", "Electrons between the atoms, as in an electride, count as an atom's unless the density has a maximum there."], "values": {"mean_charges_e": {"Y": 1.73, "Cu": -0.38, "In": 0.11, "Ge": -0.68}, "charges_of_unlike_sites_e": {"Cu1": -0.23, "Cu2": -0.23, "Cu3": -0.54, "Ge1": -0.52, "Ge2": -0.76}, "mean_basin_volumes_Å3": {"Y": 16.0, "Cu": 15.4, "In": 19.9, "Ge": 20.3}}, "structure": {"cell": {"a": 4.073, "c": 10.514}, "sites": [["Y", "2g", 0, 0.5, 0.2309], ["Cu", "1a", 0, 0, 0], ["Cu", "1b", 0.5, 0.5, 0], ["Cu", "2g", 0, 0.5, 0.649], ["In", "1c", 0.5, 0.5, 0.5], ["Ge", "1d", 0, 0, 0.5], ["Ge", "2g", 0, 0.5, 0.8711]], "relaxed_in": "r²SCAN", "starting_structure": "a calculated one from the Alexandria database"}, "ground_state": {"method": "r²SCAN", "program": "our DFT code", "energy_above_hull_meV_per_atom": 41, "magnetic_order": "none"}, "run_times": {"this_property": ["Our DFT code, r²SCAN single point with Bader charges (10 atoms, 486 k-points): 68 s on 4 vCPUs (Intel Xeon)."]}}